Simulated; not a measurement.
{"formula": "ZnSn2O5", "space_group": "Cmcm", "property": "large polarons", "method": {"name": "r²SCAN, by Fröhlich's model and Feynman's solution of it, from the band masses, the Born charges and the vibrations at Γ", "program": "dft", "known_error": "In our tests on six simple semiconductors and halides, the electrons' coupling lay within 20% of the value that follows from measurements in five (listed by Devreese, arXiv:cond-mat/0004497) and was half of it in CuCl (whose measured phonon we took from memory), and holes, edges of d or f bands and compounds of Pb, Bi or Po weren't tested."}, "notes": ["Spin–orbit coupling is left out. Where an edge is made of the levels of Sn, other than s levels, it can change that carrier's mass severalfold, and the other values change with the mass.", "Masses are in electron masses, at the polar phonons' energy from each band edge, and α is the Fröhlich coupling. The model leaves out short-range forces, which can trap a carrier whatever its α.", "Here k is in the reciprocal vectors of the cell that is given.", "The remaining notes are on the crystal's structure and ground state.", "The gap of an oxide of Zn, Cd, In or tetravalent Sn in r²SCAN is often half the real one."], "caution": "Some of these results are doubtful; see the notes after them.", "structure": {"cell": {"a": 3.937, "b": 10.326, "c": 10.28}, "sites": [["Zn", "4c", 0, 0.1823, 0.25], ["Sn", "8f", 0, 0.1368, 0.567], ["O", "4c", 0, 0.7752, 0.25], ["O", "8f", 0, 0.0513, 0.1135], ["O", "8f", 0, 0.3076, 0.06]], "relaxed_in": "r²SCAN", "starting_structure": "a calculated one from the Alexandria database"}, "values": {"electron_frohlich_coupling": 1.49, "electron_polaron_binding_meV": 84, "electron_polaron_mass_m_e": 0.33, "hole_frohlich_coupling": 4.45, "hole_polaron_binding_meV": 267, "hole_polaron_mass_m_e": null, "mean_longitudinal_polar_phonon_meV": 55}, "ground_state": {"method": "r²SCAN", "program": "dft", "energy_above_hull_meV_per_atom": 85, "magnetic_order": "none"}, "notes_on_the_results": {"notes": ["ε∞ is 3.86 and ε₀ is 12.9, and 1/ε∞ − 1/ε₀, as a mean over directions, is 0.180. The longitudinal polar modes that screen most lie between 25 and 91 meV. One mean stands for them only roughly.", "Electrons, at Γ: the conductivity mass is 0.25, and α uses ⟨√m⟩² = 0.25. Summed over the polar modes, α is 1.49, and with a mean phonon of 55 meV the length √(ħ/2mω) is 16.6 Å. The polaron is bound by 83.7 meV, and its mass is 0.33.", "Holes, at a point near k = (0.2, 1, 0): the conductivity mass is 1.1, and α uses ⟨√m⟩² = 2.3. Summed over the polar modes, α is 4.45, and with a mean phonon of 56 meV the length √(ħ/2mω) is 5.4 Å. The polaron is bound by 267 meV, and its mass is 16. With the band's anisotropy, the coupling is taken to add to the polaron's mass as α = 7.00 would in a round band. By direction and band, the masses run from about 0.47 to 30 or more, so one mass stands for them only roughly. The polaron's mass counts as no value, since at so strong a coupling it rises steeply with any error in α, and the carrier may trap itself."]}, "run_times": {"this_property": ["r²SCAN DFPT Γ-point phonons, permittivity and Born charges with their ground state (16 atoms, 80 k-points, further k-points of its own for the field's response): 6.0 min on 4 vCPUs (Intel Xeon Platinum 8488C).", "r²SCAN single point with band energies, 2 runs (16 atoms, 48 k-points): 8 s (bands at 1 k-point) and 18 s (bands at 56 k-points) on 4 vCPUs (AMD EPYC).", "r²SCAN single point with band energies (16 atoms, 48 k-points, bands at 99 k-points): 11 s on 16 vCPUs (AMD EPYC).", "Together these used 29 vCPU-minutes."]}}